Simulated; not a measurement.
{"formula": "VPO4", "space_group": "P6_3mc", "property": "orbital make-up of the electronic states", "method": {"name": "r²SCAN+U (U = 1 eV on V), with Löwdin's projections of the states", "program": "our DFT code", "known_error": "In our tests on eleven compounds of Cr to Ni, VASP's U, which acts on other orbitals than our DFT code's, gave the d states 1 to 9 points more of the valence edge, in one made the lowest empty state another band's, and moved the d states' centre up by up to 0.4 eV and the anion's p down by up to 0.6 in the five where those were compared, while another choice of orbitals often changes a share by 10 to 60% of itself."}, "notes": ["Our DFT code projects the states on free atoms' orbitals, made orthogonal by Löwdin's method, and our own script averages over energy, so counts and shares are approximate.", "A shell's centre is the mean energy of the middle 80% of its filled states, over all its element's atoms, and its marks are the means around their 10% and 90% points. Its count includes its share of the bonds, so a formally empty shell has one too.", "What a shell has below the lowest energy that is counted, as in the 2s bands of N, O and F, is left out, so its count can be short.", "Energies are from the valence-band top, and states are counted down to −12 eV. A shell may have gaps between its marks, so its centre is a mean and needn't be a level. Weight in a distant band can pull a mark far out, and the centre too.", "The U lowers the filled states of the shell that it acts on and raises the empty ones, so these figures depend on its size.", "The shares of the highest filled and the lowest empty state are means over any states that are degenerate with them. Those within 0.3 eV can differ, since a flatter band nearby can outweigh that state.", "The rest of the states lies in shells that aren't named, such as most elements' outer s, or in no orbital, as between the atoms. Most metals' empty p shells aren't projected on, so their neighbours' counts and shares take in part of that weight.", "The remaining notes are on the crystal's structure and ground state.", "In our tests on oxides, the gap in r²SCAN with a U missed measured ones by 0.5 eV on average, and was about as often too wide as too narrow.", "r²SCAN+U can choose the wrong magnetic order, or give one to a crystal that really has none."], "caution": "The crystal's structure or ground state is in some doubt; see the notes after the results.", "structure": {"cell": {"a": 5.55, "c": 9.045}, "sites": [["V", "2b", "1/3", "2/3", 0], ["P", "2b", "1/3", "2/3", 0.3754], ["O", "2b", "1/3", "2/3", 0.2069], ["O", "6c", 0.4829, 0.5171, 0.4316]], "relaxed_in": "r²SCAN+U (U = 1 eV on V)", "starting_structure": "a calculated one from the Open Quantum Materials Database"}, "values": {"filled_shells": {"V 3d": {"electrons_per_atom": 3.0, "centre_eV": -2.87, "lower_mark_eV": -7.6, "upper_mark_eV": -0.2}, "P 3p": {"electrons_per_atom": 1.0, "centre_eV": -7.1, "lower_mark_eV": -7.9, "upper_mark_eV": -4.1}, "O 2p": {"electrons_per_atom": 5.1, "centre_eV": -4.86, "lower_mark_eV": -8.3, "upper_mark_eV": -2.5}}, "shares_within_0.3_eV_of_the_valence_band_top_percent": {"V 3d": 64, "O 2p": 33, "P 3p": 1, "the rest": 2}, "shares_within_0.3_eV_of_the_conduction_band_bottom_percent": {"V 3d": 80, "O 2p": 7, "P 3p": 1, "the rest": 11}, "shares_of_the_highest_filled_state_percent": {"V 3d": 61, "O 2p": 37, "P 3p": 1, "the rest": 2}, "shares_of_the_lowest_empty_state_percent": {"V 3d": 81, "O 2p": 5, "P 3p": 2, "the rest": 12}}, "ground_state": {"method": "r²SCAN+U", "program": "our DFT code", "energy_above_hull_meV_per_atom": 157, "magnetic_order": "antiferromagnetic"}, "notes_on_the_results": {"notes": ["The remaining notes are on the crystal's structure and ground state.", "The crystal lies 157 meV per atom above another structure of this formula, a measured one (COD 8103857) in space group Cmcm.", "The electrons with a U may settle in several states, and this is the lowest that a search found in this cell."]}, "run_times": {"this_property": ["Our DFT code, r²SCAN+U single point with density of states (24 atoms, 45 k-points, 360-point k-mesh for the density of states, spin-polarised): 3.9 min on 16 vCPUs (Intel Xeon)."]}}